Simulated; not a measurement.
{"formula": "Nb5Ga2Ge", "space_group": "I4/mcm", "property": "optical response and colour of a metal", "method": {"name": "r²SCAN", "program": "dft", "known_error": "In our tests on 21 metals, its reflectance near 633 nm missed the measured one by 4 percentage points in the median, but by 19 to 28 in copper, TiN and AuAl₂, and in an earlier test by 38 in VN."}, "notes": ["The spectrum is that of independent particles, without local fields or spin–orbit coupling. The free electrons' damping isn't calculated, but taken as 0.1 eV. The transitions between bands are smeared by 0.1 eV, and their lifetimes, which would smooth peaks and dips, are left out.", "A reflectance is a flat surface's at normal incidence, and the colour is that of its mirror reflection in daylight. They and ε are means over polarisations. The film is free-standing and has that mean ε, and the sunlight is AM1.5G. The sphere is far smaller than the wavelength, and a value for a range is a mean over photon energy.", "The lowest plasmon is taken as the first energy at which ε₁ rises through zero with an ε₂ under 2, or under 5 if that zero is sharp. The strongest peak of energy loss can lie far higher. Over 8 eV ε₁ often grazes zero, so the plasmon can be many eV wide, and another zero could have counted. Its energy hasn't been tested against measurement."], "values": {"unscreened_plasma_energy_of_free_electrons_eV": 3.23, "least_unscreened_plasma_energy_over_polarisations_eV": 2.95, "polarisation_of_plasmon_and_onset": "across c", "lowest_plasmon_eV": 19.45, "interband_onset_eV": null, "reflectance_percent": {"450 nm": 49, "550 nm": 51, "633 nm": 52, "650 nm": 52}, "permittivity_at_633_nm": {"ε1": 4.8, "ε2": 21}, "interband_ε2": {"0.5 eV": 53, "0.75 eV": 39, "1 eV": 36, "1.25 eV": 35, "1.5 eV": 26, "2 eV": 21, "3 eV": 18, "5 eV": 10}, "colour_CIELAB": {"L*": 76, "a*": 1, "b*": 2, "C*": 2}, "sunlight_absorbed_by_an_opaque_piece_percent": 45, "daylight_through_a_10_nm_film_percent": 22, "width_of_hyperbolic_range_eV": 0.0, "absorption_of_a_small_sphere_in_water_um2_per_um3": {"400 to 700 nm": 12, "700 to 1350 nm": 4.7}, "mean_interband_ε2_from_800_to_2500_nm": 36}, "structure": {"cell": {"a": 6.727, "c": 11.909}, "sites": [["Nb", "4c", 0, 0, 0], ["Nb", "16l", 0.1647, 0.6647, 0.1538], ["Ga", "8h", 0.3682, 0.8682, 0], ["Ge", "4a", 0, 0, 0.25]], "relaxed_in": "r²SCAN", "starting_structure": "a calculated one from the Alexandria database"}, "ground_state": {"method": "r²SCAN", "program": "dft", "energy_above_hull_meV_per_atom": 0, "magnetic_order": "none"}, "notes_on_the_results": {"notes": ["The free electrons' plasma energy is 3.23 eV (3.4 across c and 3.0 along c). The plasmon is given for light polarised across c, where the crystal conducts best. That polarisation's ε₁ first rises through zero at 0.79 eV, but with an ε₂ of 37 that is too damped to count as a plasmon. The lowest zero that is sharp, or has little loss, is the plasmon at 19.45 eV.", "For light polarised across c, the ε₂ of the transitions between bands is already over 1 at 0.3 eV, the lowest energy that is looked at, so no onset is given. A clear window, in which it stays under 1 just above the plasmon, is looked for only where the plasmon lies under 5 eV.", "The absorption of a small sphere of it in water has no strong, clear peak between 0.5 and 5 eV, but rises to 53 μm² per μm³ by 5 eV. The sphere's plasmon needs ε₁ near −3.5 and a small ε₂.", "From 0.57 eV to 0.79 eV, ε₁ is negative for one polarisation and positive for another, and that is the widest of several such stretches. But to count as hyperbolic it has to be larger in size than ε₂ in both, and no such range is 0.05 eV wide. Within that stretch it comes nearest at 0.67 eV, where ε is −7.5 + 44i across c and 8.3 + 48i along c."]}, "run_times": {"this_property": ["r²SCAN single point with independent-particle optics (16 atoms, 245 k-points, 236 bands, k·p interpolation between the k-points): 1.8 min on 4 vCPUs (AMD EPYC)."]}}